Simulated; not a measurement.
{"formula": "Sr2CaMg2", "space_group": "P4/mbm", "property": "plasma frequency and Fermi velocity", "method": {"name": "r²SCAN", "program": "The DFT code and BoltzTraP2 26.3.1", "known_error": "In our tests on 28 metals, its plasma frequencies missed the measured ones by 13% in the median and were mostly too high, most of all in the magnets Fe and FeSn, at 1.7 and 2.6 times the measured."}, "notes": ["BoltzTraP2 interpolated the bands from 2299 irreducible k-points. The sums over the Fermi surface are at 300 K, without spin–orbit coupling. The plasma frequency is Drude's, unscreened. All electrons are taken to have one mean free path λ, which isn't calculated. Correlations that make electrons heavier are left out."], "structure": {"cell": {"a": 9.056, "c": 4.937}, "sites": [["Sr", "4g", 0.1716, 0.6716, 0], ["Ca", "2b", 0, 0, 0.5], ["Mg", "4h", 0.3776, 0.8776, 0.5]], "relaxed_in": "r²SCAN", "starting_structure": "a calculated one from the Alexandria database"}, "values": {"plasma_frequency_eV": 3.9, "rms_fermi_velocity_1e5_m_per_s": 4.86, "resistivity_times_mean_free_path_1e-16_ohm_m2": 16.7, "lowest_plasma_frequency_eV": 3.73, "highest_plasma_frequency_eV": 4.22, "resistivity_times_mean_free_path_along_best_axis_1e-16_ohm_m2": 14.8, "resistivity_times_mean_free_path_along_worst_axis_1e-16_ohm_m2": 17.9}, "ground_state": {"method": "r²SCAN", "program": "dft", "energy_above_hull_meV_per_atom": 71, "magnetic_order": "none"}, "notes_on_the_results": {"notes": ["The plasma frequency is 3.73 eV in the ab plane and 4.22 along c, with a root mean square of 3.90. On their own k-mesh, these sums have 1.00 states per eV and atom at the Fermi level.", "The resistivity times λ is 17.9 × 10⁻¹⁶ Ω m² in the ab plane and 14.8 along c, with a harmonic mean of 16.7."]}, "run_times": {"this_property": ["r²SCAN single point with band energies (10 atoms, 108 k-points, bands at 30 k-points): 17 s on 4 vCPUs (AMD EPYC).", "r²SCAN single point with band energies, 11 runs (10 atoms, 108 k-points): from 6 s (bands at 147 k-points) to 51 s (bands at 894 k-points) on 16 vCPUs, summing to 4.5 min.", "BoltzTraP2, band interpolation and Boltzmann transport, 6 runs (10 atoms, 10 bands): from 3 s (30 irreducible k-points) to 39 s (2,299 irreducible k-points) on 4 vCPUs (AMD EPYC), summing to 64 s.", "Together these used 77 vCPU-minutes."]}}